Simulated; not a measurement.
{"material": "A free film of polar orthorhombic (Pca2₁) Hf0.5Zr0.5O2 with (111) faces, 5 layers of cations thick, at its crystal's own lattice, with 1 × (O replaced by N on the polarisation's positive face and O replaced by F on its negative one) in the cell", "series": ["A free film of polar orthorhombic (Pca2₁) Hf0.5Zr0.5O2 with (111) faces, 5 layers of cations thick, at its crystal's own lattice. What changes is what cancels the polarisation's bound charge.", "A free film of a compound in the phase polar orthorhombic (Pca2₁) with (111) faces, 5 layers of cations thick, at its crystal's own lattice, with 1 × (O replaced by N on the polarisation's positive face and O replaced by F on its negative one) in the cell. What changes is the compound."], "method": "Plane-wave PAW DFT in VASP 6.6.1, with static nuclei and a 600 eV cutoff, on a neutral periodic film of Zr10Hf10O38FN with 14 Å of vacuum and a dipole correction. It was cut from the crystal's r²SCAN+rVV10 structure (indexed on a cell of 5.248, 5.039 and 5.061 Å at 90.0°, 90.2° and 90.0°), with a face of 7.142 × 7.275 Å at 60.9°. Hf and Zr fill alternate planes, which cross the film. Energies are on a 1×2 k-mesh that is shifted off Γ. Levels are on a 2×2 one with Γ, which can miss a band's edge, and so are HSE06's energies, as differences from r²SCAN+rVV10's. One-shot HSE06 is HSE06's energy and levels on r²SCAN+rVV10's orbitals, without self-consistency. There is no vibrational energy, substrate or electrode. The learned potential PET-MAD, with an electrostatic term of ours, relaxed 807 arrangements of a face on 1 cut of the crystal, with the inside held, and then 35 whole films. It also relaxed 1 start made from the forms that like films take at another thickness or strain, in a smaller cell or in a like compound, or from its own with Hf and Zr exchanged. With steps from PET-MAD, r²SCAN+rVV10 relaxed 5 structures, and this is the lowest that keeps the phase. The others ended +0.12, +0.23, +0.30 and +0.44 eV from it. No larger cell was searched, and no other phase unless this film or a like one fell into it. Every atom was free, with no symmetry. The other functionals' values are single points on that structure and on its crystal's. By our own marks, a film keeps its phase if at most a twentieth of its middle layers' bonds break, as few are new, and as vectors they lie within 0.35 Å of the crystal's on average. A bond that moves by over 1.2 Å counts as broken.", "known_errors": ["We have no measured energy for this sort of ending.", "The crystals' ionisation energies in HSE06, one-shot or self-consistent, against 9 from photoemission on oxides and GaN: 7% off on average (our mark is 10%), and 3 are too large in size; the changes between them are 71% off (mark 50%), and 24 of 27 go the right way. This missed our marks.", "A search with twice the effort, from another seed, found a lower form, by over 0.02 J/m², in 3 of 34 films with an ending or moved ions that keep their phase. The largest gain was 0.09 J/m², or 8% of their mean surface energy.", "The records give the forms so found, but a film with no such start may have missed as much.", "In PBEsol, Quantum ESPRESSO's energies for each area differ from VASP's by 1.1% on average, in 82 of our bare films.", "On average over the 306 of our bare Hf0.5Zr0.5O2 films that had both, one-shot HSE06 differs from self-consistent HSE06 by 0.2% in the energy for each area, +0.05 eV (+0.6%) in the ionisation energy and +0.13 eV (+2.4%) in the gap."], "thickness_at_the_crystal's_density_nm": 1.47, "r²SCAN+rVV10_phase": "Of the 53 bonds that its middle has as cut, it has broken 0, and it has made 0 new. As vectors they lie 0.03 Å from the crystal's. The coordination there is 6.8. So it keeps its phase.", "energies": {"about": "The film's energy over that of its crystal and the gases, for the area of its two faces, so it's their mean. The cell takes up 1 HF and 1 NH3 and gives off 2 H2O, as free molecules at 0 K.", "surface_energy_J_per_m2": {"r²SCAN+rVV10": 1.68, "r²SCAN": 1.435, "PBEsol": 1.35, "LDA": 1.597, "one-shot HSE06": 1.301, "spread_as_percent_of_the_main_value": 23}, "the_compound's_usual_phase": "monoclinic (P2₁/c)", "the_film's_energy_over_that_phase's_crystal_and_the_gases_meV_per_cation": {"r²SCAN+rVV10": 514.7, "r²SCAN": 461.1, "PBEsol": 437.8, "LDA": 495.9, "one-shot HSE06": 434.8}, "its_own_crystal's_part_of_that_meV_per_cation": {"r²SCAN+rVV10": 38.7, "r²SCAN": 54.6, "PBEsol": 55.2, "LDA": 43.3, "one-shot HSE06": 66.1}, "energy_of_the_change_from_the_bare_film_eV": {"for": "each pair of charges", "r²SCAN+rVV10": 0.101, "r²SCAN": 0.12, "PBEsol": 0.0, "LDA": 0.041, "one-shot HSE06": 0.034, "methods_agree_on_the_sign": "too close to tell"}}, "r²SCAN+rVV10_stress": {"about": "The film's stress beyond its crystal's, as the mean of its two faces. It's positive where a face would shrink, and x is along the cell's first axis.", "surface_stress_N_per_m": {"xx": 3.84, "yy": 3.37, "xy": 0.37}}, "r²SCAN+rVV10_polarisation": {"the_crystal's_bound_charge_by_formal_charges": "0.87 e on each face of the cell (31 μC/cm²), positive on the bottom", "opposite_charge_of_the_moved_ions_e": 1, "cations'_mean_shift_against_the_anions_along_x_y_and_the_normal_A": {"in_the_crystal": [0.204, -0.127, -0.16], "in_the_film's_middle": [0.195, -0.128, -0.177]}, "about_that_shift": "The film's is the crystal's, plus the mean change in each middle cation's offset from the centre of the 8 anions that are its nearest in the unstrained crystal. ", "that_shift_in_the_middle_along_the_crystal's_as_percent_of_it": 101}, "levels_eV": {"the_top's_vacuum_over_the_bottom's": {"r²SCAN+rVV10": 0.26, "r²SCAN": 0.26, "PBEsol": 0.26, "LDA": 0.27}, "about_the_edges": "Against the vacuum beside each face. The film's own edges are its last filled and first empty levels, wherever in the film they lie. The crystal's edges are those of the bulk, placed by the mean potential at the middle layers' cations, so they leave out surface states and confinement.", "the_film's_own_edges": {"r²SCAN+rVV10": {"top": {"ionisation_energy": 6.97, "electron_affinity": 2.75}, "bottom": {"ionisation_energy": 6.71, "electron_affinity": 2.49}, "gap": 4.22}, "one-shot HSE06": {"top": {"ionisation_energy": 7.61, "electron_affinity": 2.28}, "bottom": {"ionisation_energy": 7.35, "electron_affinity": 2.03}, "gap": 5.32}}, "the_crystal's_edges": {"r²SCAN+rVV10": {"top": {"ionisation_energy": 7.16, "electron_affinity": 2.61}, "bottom": {"ionisation_energy": 6.9, "electron_affinity": 2.35}, "gap": 4.55}, "one-shot HSE06": {"top": {"ionisation_energy": 7.9, "electron_affinity": 2.13}, "bottom": {"ionisation_energy": 7.65, "electron_affinity": 1.87}, "gap": 5.78}}, "change_in_the_crystal's_ionisation_energy_from_the_bare_film_as_the_faces'_mean": {"r²SCAN+rVV10": -0.28, "one-shot HSE06": -0.28, "methods_agree_on_the_sign": "yes"}}, "r²SCAN+rVV10_structure": {"about": "Coordinations are Hoppe's effective ones, with their weighted bond lengths. An anion's charge is Bader's, with its hydrogens'. A face's anions are those down to 1.2 Å under its outer layer of cations.", "space_group_within_0.05_A": "P1", "its_cut_leaves_two_like_faces": false, "the_crystal": {"coordination": 6.8, "bond_A": 2.139, "bader_charge_e": 2.67, "anions": ["4 O on 3 cations at 2.11 Å, -1.33 e", "4 O on 4 cations at 2.18 Å, -1.35 e"]}, "layers_of_cations_from_the_top": {"coordination": [5.9, 6.8, 6.8, 6.8, 5.6], "bond_A": [2.115, 2.138, 2.138, 2.15, 2.114], "bader_charge_e": [2.66, 2.68, 2.67, 2.64, 2.62]}, "spacings_between_them_A": [2.937, 2.954, 2.952, 2.918], "their_changes_from_the_crystal's_percent": [-0.4, 0.2, 0.1, -1.0], "each_face's_anions_and_any_foreign_ones_inside": {"top": ["1 F on 2 cations at 2.17 Å, -0.78 e", "1 O on 2 cations at 1.99 Å, -1.26 e", "4 O on 3 cations at 2.15 Å, -1.33 e", "2 O on 4 cations at 2.18 Å, -1.33 e"], "bottom": ["2 O on 2 cations at 2.05 Å, -1.31 e", "4 O on 3 cations at 2.15 Å, -1.34 e", "2 O on 4 cations at 2.17 Å, -1.35 e"], "inside": ["1 N on 4 cations at 2.13 Å, -1.64 e"]}, "cell_A": [[7.142, 0.0, 0.0], [3.541, 6.355, 0.0], [0.0, 0.0, 28.0]], "fractional_positions": {"F": "0.2517 0.2706 0.7506", "O": "0.7399 0.9670 0.7392; 0.3091 0.8659 0.7326; 0.8025 0.3320 0.7306; 0.1423 0.6416 0.7141; 0.6730 0.6830 0.6873; 0.1328 0.1828 0.6742; 0.5089 0.2729 0.6732; 0.9314 0.9551 0.6452; 0.4007 0.6514 0.6348; 0.9873 0.5438 0.6306; 0.4787 0.9911 0.6263; 0.8009 0.3394 0.6068; 0.3324 0.3603 0.5818; 0.7956 0.8607 0.5707; 0.1796 0.9491 0.5670; 0.5857 0.6383 0.5393; 0.0546 0.3412 0.5296; 0.6477 0.2268 0.5259; 0.1381 0.6748 0.5206; 0.4597 0.0219 0.5018; 0.9932 0.0411 0.4767; 0.4533 0.5420 0.4642; 0.8367 0.6367 0.4618; 0.2447 0.3183 0.4339; 0.7105 0.0304 0.4251; 0.3051 0.9099 0.4204; 0.7986 0.3574 0.4157; 0.1179 0.7080 0.3942; 0.1092 0.2227 0.3576; 0.5008 0.3154 0.3539; 0.9002 0.0134 0.3285; 0.3769 0.6937 0.3144; 0.9812 0.5768 0.3131; 0.4469 0.0440 0.3089; 0.7652 0.4012 0.2748; 0.3103 0.3869 0.2568; 0.7685 0.9061 0.2549; 0.1372 0.0064 0.2494", "Hf": "0.9842 0.9981 0.7129; 0.9881 0.4706 0.7043; 0.6655 0.6744 0.6064; 0.6500 0.1638 0.6044; 0.3258 0.3542 0.5010; 0.3138 0.8419 0.4974; 0.9828 0.0389 0.3972; 0.9721 0.5268 0.3916; 0.6534 0.7215 0.2963; 0.6153 0.2143 0.2860", "Zr": "0.4775 0.0154 0.7048; 0.4736 0.5452 0.7044; 0.1459 0.2112 0.5999; 0.1335 0.7037 0.5962; 0.8013 0.8980 0.4951; 0.7927 0.3869 0.4914; 0.4637 0.5839 0.3886; 0.4545 0.0652 0.3858; 0.1268 0.2549 0.2837; 0.0942 0.7802 0.2803", "N": "0.6529 0.7262 0.3691"}}, "run_times": ["a crystal's r²SCAN+rVV10 relaxation in VASP, with steps from PET-MAD, 2 runs (12 atoms): 255 to 281 s each on 16 vCPUs (AMD EPYC, Intel Xeon).", "a search of the faces with the learned potential PET-MAD, 5 runs (60 atoms): 235 to 589 s each on 16 vCPUs (AMD EPYC, Intel Xeon).", "a film's r²SCAN+rVV10 relaxation in VASP, with steps from PET-MAD, 8 runs (60 atoms): 711 to 1,016 s each on 16 vCPUs (AMD EPYC, Intel Xeon).", "relaxations with the learned potential PET-MAD, 3 runs (60 atoms): 30 to 122 s each on 8 vCPUs (AMD EPYC, Intel Xeon).", "a film's single points in VASP, in r²SCAN+rVV10, r²SCAN, PBEsol and the LDA, with Bader's charges by critic2, 2 runs (60 atoms): 1,145 to 1,193 s each on 16 vCPUs (AMD EPYC).", "a film's one-shot HSE06 single point in VASP, after one in r²SCAN+rVV10, 2 runs (60 atoms): 1,183 to 2,825 s each on 16 vCPUs (AMD EPYC, Intel Xeon).", "a crystal's single points in VASP, in r²SCAN+rVV10, r²SCAN, PBEsol and the LDA, with Bader's charges by critic2 (12 atoms): 248 s on 8 vCPUs (AMD EPYC).", "a crystal's one-shot HSE06 single point in VASP, after one in r²SCAN+rVV10, 3 runs (12 atoms): 174 to 248 s each on 8 vCPUs (AMD EPYC).", "a crystal's single points in VASP, in r²SCAN+rVV10, r²SCAN, PBEsol and the LDA, with Bader's charges by critic2, 2 runs (12 atoms): 169 to 322 s each on 16 vCPUs (AMD EPYC).", "a molecule's r²SCAN+rVV10 relaxation in VASP, and its single points in the other functionals, 3 runs (2 to 4 atoms): 344 to 496 s each on 16 vCPUs (AMD EPYC, Intel Xeon)."]}